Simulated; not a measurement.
{"formula": "Rb2PuCl6", "space_group": "P6_3mc", "property": "relaxed structure and formation energy", "method": {"name": "r²SCAN+rVV10", "program": "dft", "known_error": "On compounds of Pa to Cm in our tests, with or without rVV10, it missed over 50 measured formation enthalpies by 0.07 to 0.08 eV per atom and 147 volumes by 2.2% on average."}, "notes": ["A learned potential took the relaxation's first steps, and DFT finished it. No distortion of lower symmetry was looked for, except any that an order of spins or orbitals brings, so the crystal may be unstable against one.", "The values with spin–orbit coupling rest on a further run, with no atom moved and the spins started along c. All the others leave it out. With Pa to Cm we haven't tested the coupling's effect on the formation energy, which can differ much between functionals.", "The hull is built from a list of measured and predicted phases of these elements, in the same method. Most of those were relaxed by a learned potential and then loosely by DFT, which in a few left the potential's cell as it was.", "In our tests the cohesive energies of Th to Cm missed by up to 1 eV per atom.", "The density takes Pu's mass number as 244.", "A label such as Rb1 counts that element's sites, in the structure's order.", "The formation energy is relative to bcc Rb, distorted δ-Pu (not its usual form, antiferromagnetic in r²SCAN+rVV10, unlike the real metal) and Cl₂ molecules.", "A partly filled 5f shell has several states in r²SCAN, and a calculation can end in one that is up to 0.1 eV per atom above the lowest, with another gap and another ranking of the magnetic orders.", "The moments on plutonium are the spins alone, without the orbital moment, which opposes the spin and is usually as large or larger. The real moments on plutonium, and their order, may be quite different, or they may vanish.", "Plutonium has no stable isotope, so this crystal is radioactive.", "r²SCAN+rVV10 can choose the wrong magnetic order, or give one to a crystal that really has none."], "caution": "Some of these results are doubtful; see the notes after them.", "values": {"formation_energy_eV_per_atom": -2.294, "energy_above_hull_meV_per_atom": 0, "cohesive_energy_eV_per_atom": 3.76, "band_gap_eV": 1.22, "gap_is_direct": true, "least_direct_gap_eV": 1.22, "density_g_per_cm3": 3.91, "volume_Å3_per_atom": 29.65, "magnetic_order": "ferromagnetic", "kind_of_order_is_decided_in_this_method": false, "net_moment_μB_per_formula_unit": 4.0, "formation_energy_with_spin_orbit_eV_per_atom": -2.308, "band_gap_with_spin_orbit_eV": 1.33, "dimensions_of_bonding": 3, "is_polar": true, "nearest_neighbours_Å": {"Pu–Cl": 2.59, "Rb–Cl": 3.51}, "neighbours": {"Rb1": "12 Cl (3 at 3.51, 3 at 3.55 and 6 at 3.65 Å) [RbCl₁₂ cuboctahedron]", "Rb2": "12 Cl (3 at 3.55, 3 at 3.61 and 6 at 3.65 Å) [RbCl₁₂ anticuboctahedron]", "Pu": "6 Cl at 2.59 Å [PuCl₆ octahedron, angles 88 to 95°]", "Cl1": "1 Pu at 2.59 Å and 4 Rb (1 at 3.51, 1 at 3.55 and 2 at 3.65 Å)", "Cl2": "1 Pu at 2.59 Å and 4 Rb (1 at 3.55, 1 at 3.61 and 2 at 3.65 Å)"}, "lowest_mixture_of_other_formulas": [{"formula": "Rb2PuCl5", "space_group": "Pnma", "share_of_atoms": 0.711, "formation_energy_eV_per_atom": -2.468, "structure_is_from": "the Materials Project"}, {"formula": "RbCl3", "space_group": "Pnma", "share_of_atoms": 0.178, "formation_energy_eV_per_atom": -1.3, "structure_is_by_analogy": true}, {"formula": "PuCl4", "space_group": "C2/c", "share_of_atoms": 0.111, "formation_energy_eV_per_atom": -2.151, "structure_is_by_analogy": true}], "energy_above_that_mixture_meV_per_atom": -69}, "measured": ["Measured at an unlisted temperature: a = 7.377 Å and c = 11.880 Å (Morss and Fujino, Journal of Solid State Chemistry 72, 338, 1988; COD 1530442). The relaxed volume is 4.7% smaller. Only the cell is compared, since that entry's coordinates are uncertain.", "Measured: volume 31.11 Å³/atom (diffraction)."], "structure": {"cell": {"a": 7.292, "c": 11.59}, "sites": [["Rb", "2a", 0, 0, 0], ["Rb", "2b", "1/3", "2/3", 0.2487], ["Pu", "2b", "1/3", "2/3", 0.8659], ["Cl", "6c", 0.1592, 0.8408, 0.748], ["Cl", "6c", 0.5001, 0.4999, 0.9958]], "relaxed_in": "r²SCAN+rVV10", "before_relaxation": {"source": "a calculated one from the Materials Project", "space_group": "P6_3mc", "cell": {"a": 7.387, "c": 11.79}, "sites": [["Rb", "2a", 0, 0, 0], ["Rb", "2b", "1/3", "2/3", 0.2472], ["Pu", "2b", "1/3", "2/3", 0.8653], ["Cl", "6c", 0.1611, 0.8389, 0.7496], ["Cl", "6c", 0.4981, 0.5019, 0.9923]]}}, "notes_on_the_results": {"notes": ["Another structure of this formula, one built by analogy with a form of Cs₂PuCl₆, in space group P-3m1, lies 1 meV per atom below the crystal, which counts as a tie, and has nearly the same volume.", "The magnetic order is undecided, since the lowest states are too close to rank with confidence.", "A distortion to a lower symmetry strains the crystal by up to 0.7% and shifts atoms by up to 0.02 Å, which is averaged out in the structure that is given.", "The band gap is direct, at M. Both edges of the gap belong to the majority spin. The valence bands are as high at Γ, to within 0.01 eV. r²SCAN puts the filled 5f levels of plutonium too high and the empty ones too low, so the real gap may be much wider than r²SCAN's, as it was by 1.5 to 2 eV in our tests of three dioxides."]}, "run_times": {"relaxation_and_ground_state": ["The learned potential PET-OMat, first guess at the structure, which DFT may not use (18 atoms): 12 s on 4 vCPUs (AMD EPYC).", "r²SCAN+rVV10 single point, 2 runs (18 atoms, spin-polarised): 79 s (48 k-points, light settings) and 2.5 min (18 k-points) on 4 vCPUs (AMD EPYC).", "r²SCAN+rVV10 single point, 15 runs (spin-polarised): from 33 s (18 atoms, 4×4×4 k-mesh, light settings) to 5.9 min (36 atoms, 54 k-points) on 16 vCPUs (AMD EPYC), summing to 29 min.", "r²SCAN+rVV10 relaxation, 2 runs (spin-polarised): 3.7 min (18 atoms, 48 k-points, 10 steps) and 4.4 min (36 atoms, 8 k-points, 6 steps) on 16 vCPUs (AMD EPYC).", "r²SCAN+rVV10 single point with band energies, 3 runs (18 atoms, spin-polarised): from 65 s (16 k-points, bands at 14 k-points) to 2.0 min (96 k-points, bands at 42 k-points) on 16 vCPUs (AMD EPYC), summing to 4.9 min.", "r²SCAN+rVV10+SOC single point with band energies, 2 runs (18 atoms, 16 k-points): 3.8 min (bands at 14 k-points) and 20 min (with a search for the band edges over many further k-points) on 16 vCPUs (AMD EPYC).", "Together these used 18 vCPU-hours."]}}